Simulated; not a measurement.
{"formula": "Ga4Sb3As", "space_group": "P-43m", "property": "Seebeck coefficient against doping and temperature", "of": {"carriers": "holes"}, "method": {"name": "Boltzmann equation at a constant relaxation time, on HSE06's bands with spin–orbit coupling, as our own script fitted them to its levels and r²SCAN's", "program": "The DFT code and BoltzTraP2 26.3.1", "known_error": "In our tests on five undoped semimetals at 300 K, it had the wrong sign in two, and missed the measured coefficients by 8 to 79 μV/K, while it gave another, Fe₂VAl, a false gap of about 1 eV. In later tests with the DFT code on ScAs and WSi₂, whose bands overlap by over 1 eV, it had the right signs, and missed their small coefficients by up to 7 μV/K. In our tests on 16 doped crystals with gaps under 1 eV in r²SCAN, it missed 66 measured coefficients by 20 μV/K in the median, and nine in ten by under 70."}, "notes": ["BoltzTraP2 interpolated the bands from 91 k-points that symmetry leaves distinct, and misses further points near the edges by about 1 meV.", "The undoped values hang on the gap, and the coefficient above all on the assumption that electrons and holes have the same relaxation time. At 300 K they hold only for a perfect crystal, since a real one's defects can outnumber so few carriers.", "Each mass is that of one parabolic band with as many holes and the same conductivity or Seebeck coefficient. Those are of the holes alone, and count the undoped crystal's own among them.", "While one sign of carrier conducts, the coefficient depends on how the relaxation time changes with energy, and not on its length. The second set of values has scattering in proportion to the density of states, which in doped crystals missed measurements by more, nearly always falling short, and sometimes had the wrong sign.", "Doping only moves the Fermi level in the static crystal's bands, which is crude at 10²¹ per cm³. Phonon drag and polarons are left out, and whether the crystal can be so doped or so heated isn't calculated.", "The remaining notes are on the crystal's structure and ground state.", "With spin–orbit coupling a gap in r²SCAN+rVV10 is usually too narrow, so it needn't be nearer the real one than the gap without."], "caution": "Some of these results are doubtful; see the notes after them.", "structure": {"cell": {"a": 5.993}, "sites": [["Ga", "4e", 0.241, 0.241, 0.241], ["Sb", "3c", 0, 0.5, 0.5], ["As", "1a", 0, 0, 0]], "relaxed_in": "r²SCAN+rVV10", "starting_structure": "an ordered model of a disordered alloy, made by putting other elements into a structure from the Materials Project or the Crystallography Open Database and relaxing it with the learned potential PET-OMat"}, "values": {"net_doping_per_cm3": [1e+18, 1e+19, 1e+20, 1e+21], "seebeck_coefficient_microvolt_per_K": {"300 K": [390, 202, 69, null], "600 K": [138, 286, 130, null], "900 K": [-11, 228, 180, null]}, "seebeck_coefficient_with_scattering_by_density_of_states_microvolt_per_K": {"300 K": [328, 152, 33, null], "600 K": [-182, 185, 74, null], "900 K": [-177, -48, 103, null]}, "conductivity_over_relaxation_time_1e18_per_ohm_m_s": {"300 K": [0.093, 0.91, 8.0, null], "600 K": [0.19, 0.85, 7.7, null], "900 K": [0.77, 1.0, 7.4, null]}, "undoped_seebeck_coefficient_microvolt_per_K": {"300 K": -142, "600 K": -73, "900 K": -50}, "undoped_seebeck_coefficient_with_scattering_by_density_of_states_microvolt_per_K": {"300 K": -424, "600 K": -244, "900 K": -180}, "undoped_conductivity_over_relaxation_time_1e18_per_ohm_m_s": {"300 K": 0.0056, "600 K": 0.19, "900 K": 0.79}, "undoped_carriers_of_each_sign_per_cm3": {"300 K": 1.9e+16, "600 K": 7.4e+17, "900 K": 3.3e+18}, "fermi_level_below_the_valence_band_top_eV": {"300 K": [-0.05, 0.02, 0.15, null], "600 K": [-0.14, -0.04, 0.14, null], "900 K": [-0.19, -0.11, 0.1, null]}, "conductivity_mass_in_electron_masses": {"300 K": [0.3, 0.31, 0.35, null], "600 K": [0.33, 0.34, 0.36, null], "900 K": [0.36, 0.36, 0.38, null]}, "seebeck_mass_in_electron_masses": {"300 K": [0.45, 0.46, 0.51, null], "600 K": [0.49, 0.49, 0.54, null], "900 K": [0.54, 0.54, 0.58, null]}, "highest_power_factor_over_relaxation_time_1e10_W_per_m_K2_s": {"300 K": 4.3, "600 K": 14, "900 K": 31}, "doping_at_that_power_factor_per_cm3": {"300 K": 3e+19, "600 K": 9e+20, "900 K": 1e+21}, "seebeck_coefficient_at_that_power_factor_microvolt_per_K": {"300 K": 128, "600 K": 51, "900 K": 75}, "with_a_coefficient_of_at_least_100_microvolt_per_K": {"highest_power_factor_over_relaxation_time_1e10_W_per_m_K2_s": {"600 K": 14, "900 K": 29}, "doping_at_that_power_factor_per_cm3": {"600 K": 2e+20, "900 K": 4e+20}, "seebeck_coefficient_at_that_power_factor_microvolt_per_K": {"600 K": 100, "900 K": 101}}, "gap_of_these_bands_eV": 0.27}, "ground_state": {"method": "r²SCAN+rVV10", "program": "dft", "energy_above_hull_meV_per_atom": 24, "magnetic_order": "none"}, "notes_on_the_results": {"notes": ["The bands are r²SCAN's, corrected by a fit to HSE06's own levels at 34 k-points. Near the edges the fit misses a point that is left out of it by about 2 meV, on average.", "The bands have a gap of 0.27 eV, against an overlap of 0.05 eV in r²SCAN with spin–orbit coupling. HSE06 was made self-consistent on a thin k-mesh, which can widen a narrow gap by about 0.05 eV.", "Within 0.3 eV of their top, the valence bands have maxima at Γ (one valley, shared by 2 bands).", "The undoped crystal's own electrons and holes change the coefficient by 10 μV/K or more up to 10¹⁸ per cm³ at 600 K and up to 10¹⁹ at 900 K, and the second set's often at heavier doping and lower temperature too. Those values, of which some even have their sign reversed, hang on the gap, and on giving electrons and holes the same relaxation time.", "A null Seebeck coefficient at one doping is where the Fermi level would lie over 0.5 eV beyond the gap, which wasn't calculated.", "The highest power factor is sought among the dopings of 10¹⁷ to 10²¹ per cm³ that give the coefficient the carriers' own sign, and leave the Fermi level within 0.5 eV of the gap. At 600 and 900 K it is still rising at one of those limits. At 600 and 900 K its coefficient is under 100 μV/K in size, so the carriers' own conduction of heat would leave a poor thermoelectric.", "The remaining notes are on the crystal's structure and ground state.", "In r²SCAN+rVV10, a gap as narrow as this crystal's is often half the real one, or less."]}, "run_times": {"this_property": ["r²SCAN single point, 2 runs (8 atoms): 6 s (54 k-points) and 9 s (256 k-points) on 4 vCPUs (AMD EPYC).", "r²SCAN single point with band energies, 3 runs (8 atoms, 108 k-points): from 7 s (bands at 3 k-points) to 15 s (bands at 51 k-points) on 4 vCPUs (AMD EPYC), summing to 31 s.", "r²SCAN+SOC single point with band energies, 4 runs (8 atoms, 5×5×5 k-mesh): from 12 s (bands at 19 k-points) to 21 s (bands at 54 k-points) on 16 vCPUs (AMD EPYC), summing to 68 s.", "r²SCAN+SOC single point with band energies (8 atoms, 5×5×5 k-mesh, bands at 4 k-points): 14 s on 4 vCPUs (AMD EPYC).", "Gaussian-process model of a hybrid's correction to the bands, 3 runs: 1 to 2 s each on 4 vCPUs (AMD EPYC), summing to 5 s.", "HSE06+SOC single point with band energies, 2 runs (8 atoms, 3×3×3 k-mesh, light settings): 3.0 min (bands at 12 k-points) and 4.7 min (bands at 18 k-points) on 16 vCPUs (AMD EPYC).", "BoltzTraP2, band interpolation and Boltzmann transport (8 atoms, 14 bands, 91 irreducible k-points): 10 s on 4 vCPUs (AMD EPYC).", "BoltzTraP2, band interpolation and search for valleys (8 atoms, 14 bands, 91 irreducible k-points): 7 s on 4 vCPUs (AMD EPYC).", "Together these used 2.4 vCPU-hours."]}}